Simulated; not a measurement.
{"formula": "PtS", "space_group": "P4_2/mmc", "property": "point defect", "of": {"defect": "N on S's site"}, "method": {"name": "HSE06 supercell at one k-point, with the atoms held where r²SCAN left them after a search in PBEsol, and corrected for its size", "program": "VASP 6.6.1, with our DFT code for the band gap and the permittivities, and pydefect 0.10.1 for the correction", "known_error": "Only two deep acceptors' levels were checked, which were 0.06 and 0.13 eV deeper than measured."}, "notes": ["Charges from +1 to −1 were calculated, in a supercell of 48 atoms whose images lie 9.9 Å apart. There, at one k-point, VASP relaxed eight defect structures with PBEsol, and then, with r²SCAN, the best at each charge that the defect held. A relaxation stops, often at its first step in the second functional, once it is predicted to gain under 4 meV more in the first or 8 meV in the second, and that gain is counted. One that runs out of steps may have up to 50 meV left. The size correction (after Kumagai and Oba) uses a static permittivity of 12.3 to 16.5 by axis.", "Only the nearest neighbours are listed, so longer bonds may be left out."], "caution": "The crystal's structure or ground state is in some doubt; see the notes after the results.", "values": {"host_band_gap_eV": 1.66, "stable_charges": [0, -1], "transition_levels": [{"charges": "0/-1", "above_valence_band_eV": 0.41, "below_conduction_band_eV": 1.25}]}, "structure": {"cell": {"a": 3.495, "c": 6.112}, "sites": [["Pt", "2c", 0, 0.5, 0], ["S", "2e", 0, 0, 0.25]], "relaxed_in": "r²SCAN", "starting_structure": "a measured one from the Crystallography Open Database"}, "ground_state": {"method": "r²SCAN", "program": "our DFT code", "energy_above_hull_meV_per_atom": 0, "magnetic_order": "none"}, "notes_on_the_results": {"notes": ["VASP then ran HSE06 on three of the defect's structures and on the perfect cell, with the atoms held. Those are the states that were stable in r²SCAN or might become so, and the hybrid hasn't tested any other charge. The valence-band top is the perfect cell's highest level, moved by r²SCAN's step from its k-point to the true top, and the gap of 1.7 eV is HSE06's by our DFT code. These values leave out spin–orbit coupling, which narrows the ground state's gap by 0.09 eV.", "As the Fermi level rises through the gap, the defect's charge goes from 0 to −1. (0/−1) lies 0.41 eV above the valence-band top and 1.25 eV below the conduction-band bottom. No positive state was found to be stable in the gap (though the crossing (+1/0) lies only 0.01 eV inside the valence band).", "Counting from the valence-band top, the study from r²SCAN's energies, in the same gap, has (+1/0) at 0.14 eV; (0/−1) at 0.57 eV.", "At a charge of −1, it has 4 Pt at 2.15 Å, where S had 4 Pt at 2.32 Å. At a charge of 0, with one unpaired electron and 64% of the atoms' spin on one N, two Pt and one S, it has 4 Pt at 2.12 to 2.14 Å, where S had 4 Pt at 2.32 Å.", "The remaining notes are on the crystal's structure and ground state.", "Learned potentials relaxed some other structures of this formula and put them higher, and DFT didn't calculate them, so one may still be lower.", "At its size, the gap in r²SCAN is typically 20 to 40% too narrow, by our tests, and can be under half the real one."]}, "run_times": {"this_property": ["Our DFT code, r²SCAN single point (4 atoms, 128 k-points): 1 s on 4 vCPUs (AMD EPYC).", "Our DFT code, HSE06 single point with band energies (4 atoms, 216 k-points, bands at 2 k-points): 30 s on 16 vCPUs (AMD EPYC).", "Our DFT code, r²SCAN single point with band energies (4 atoms, 405 k-points, bands at 4 k-points): 3 s on 4 vCPUs (AMD EPYC).", "Our DFT code, r²SCAN DFPT Γ-point phonons, permittivity and Born charges with their ground state (4 atoms, 486 k-points, 800-point k-mesh for the field's response in a reduced basis): 63 s on 16 vCPUs (AMD EPYC).", "pydefect, finite-size charge corrections, 9 runs: 2 s each on 4 vCPUs (Intel Xeon), summing to 18 s.", "Its runs, timed or not, include those on the perfect crystal, and the semilocal search for the defect's structures."]}}